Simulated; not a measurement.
{"formula": "MgRh2Ga2", "space_group": "P4/mbm", "property": "relaxed structure and formation energy", "method": {"name": "r²SCAN", "program": "dft", "known_error": "On alloys and other crystals with few anions or none in our tests, it missed measured formation enthalpies by 0.05 eV per atom and volumes by 1.5% on average. Its competing phases and elements may have used any of our builds. Put on one zero, their energies agreed within 0.13 meV per atom in nine of ten, but about one magnetic run in fifty ended in another state."}, "notes": ["A learned potential took the relaxation's first steps, and DFT finished it. No distortion of lower symmetry was looked for, except any that an order of spins or orbitals brings, so the crystal may be unstable against one.", "The hull is built from a list of measured and predicted phases of these elements, in the same method. Most of those were relaxed by a learned potential and then loosely by DFT, which in a few left the potential's cell as it was.", "In our tests the cohesive energies of 22 transition metals missed by 0.4 eV per atom on average, and a compound carries its elements' errors in proportion.", "The states at the Fermi level are averaged over about 0.1 eV.", "The formation energy is relative to hcp Mg, fcc Rh and α-Ga."], "values": {"formation_energy_eV_per_atom": -0.677, "energy_above_hull_meV_per_atom": 19, "cohesive_energy_eV_per_atom": 4.33, "band_gap_eV": 0.0, "states_at_fermi_level_per_eV_per_atom": 0.28, "unenhanced_sommerfeld_coefficient_mJ_per_K2_per_mol_of_atoms": 0.66, "density_g_per_cm3": 8.27, "volume_Å3_per_atom": 14.84, "magnetic_order": "none", "dimensions_of_bonding": 3, "is_polar": false, "nearest_neighbours_Å": {"Rh–Ga": 2.51, "Mg–Ga": 2.79}, "neighbours": {"Mg": "4 Ga at 2.79 Å, 2 Mg at 2.90 Å and 8 Rh at 3.04 Å", "Rh": "6 Ga (2 at 2.51 and 4 at 2.58 Å), 2 Rh at 2.90 Å and 4 Mg at 3.04 Å", "Ga": "6 Rh (2 at 2.51 and 4 at 2.58 Å), 3 Ga (1 at 2.69 and 2 at 2.90 Å) and 2 Mg at 2.79 Å"}, "lowest_mixture_of_other_formulas": [{"formula": "MgRh3Ga2", "space_group": "P-3m1", "share_of_atoms": 0.6, "formation_energy_eV_per_atom": -0.778, "structure_is_by_analogy": true}, {"formula": "MgRhGa2", "space_group": "P2_1/c", "share_of_atoms": 0.4, "formation_energy_eV_per_atom": -0.572, "structure_is_by_analogy": true}], "energy_above_that_mixture_meV_per_atom": 19}, "structure": {"cell": {"a": 7.149, "c": 2.904}, "sites": [["Mg", "2a", 0, 0, 0], ["Rh", "4h", 0.1639, 0.6639, 0.5], ["Ga", "4g", 0.3669, 0.8669, 0]], "relaxed_in": "r²SCAN", "before_relaxation": {"source": "a calculated one from the Open Quantum Materials Database", "space_group": "P4/mbm", "cell": {"a": 7.219, "c": 2.928}, "sites": [["Mg", "2a", 0, 0, 0], ["Rh", "4h", 0.1641, 0.6641, 0.5], ["Ga", "4g", 0.3667, 0.8667, 0]]}}, "notes_on_the_results": {"notes": ["Learned potentials relaxed some other structures of this formula and put them higher, and DFT didn't calculate them. The nearest is in space group Fddd, and is estimated to lie about 200 meV per atom higher.", "The relaxed crystal is itself among the listed phases, one from OQMD.", "No lower state came from starting with parallel spins."]}, "run_times": {"relaxation_and_ground_state": ["The learned potential PET-MAD, first guess at the structure, which DFT may not use (10 atoms): 16 s on 4 vCPUs (AMD EPYC).", "r²SCAN single point, 5 runs (10 atoms): from 8 s (72 k-points, spin-polarised) to 15 s (576 k-points) on 4 vCPUs (AMD EPYC), summing to 56 s.", "r²SCAN relaxation (10 atoms, 252 k-points, 5 steps): 19 s on 4 vCPUs (AMD EPYC).", "r²SCAN single point with band energies (10 atoms, 288 k-points, bands at 168 k-points): 9 s on 16 vCPUs (AMD EPYC).", "Together these used 8.5 vCPU-minutes."]}}